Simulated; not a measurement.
{"material": "amorphous Hf₆₄Si₂₀Zr₁₆ oxynitride with 12% N", "family": "amorphous high-κ oxides", "design": {"base": "Hf", "second": "Zr", "second_percent": 16, "third": "Si", "third_percent": 20, "fourth": null, "fourth_percent": 0, "nitrogen": 12}, "nominal_atomic_percent": {"Hf": 22.17, "N": 7.84, "O": 57.52, "Si": 6.93, "Zr": 5.54}, "method": "One cell of this glass, which learned potentials quenched from the melt and DFT then relaxed. One cell's values scatter about the glass's. Springs kept the hot anions from pairing. So fast a quench leaves more disorder than a real glass has, and the composition may really crystallise or unmix. VASP then calculated the cells in r²SCAN+rVV10 at one k-point, without spin. A cell counts as relaxed if no force is over 0.15 eV/Å. A learned potential proposes how the ions follow a strain or a field, and directions in which it slides are pinned. That can leave one cell's modulus a fifth too high. The moduli are Voigt's averages, an upper bound. Neighbours are counted within 1.32 times the cation's usual distance to its three nearest anions, and their means are over the cations. The mean bond length averages each kind of bond's median. The formation energy is from the elements' crystals and molecules, whose runs had their own cutoff and k-meshes, with no correction. The electrons' responses are plain r²SCAN's. The spectrum is of independent electrons on a finer mesh, with the empty bands raised by HSE06's shift. Tauc's line is fitted where α is 30,000 to 200,000 per cm, and no gap is given where it ends well below the cells' lowest transitions. The index is at 633 nm, from ε∞ in a finite field, with that spectrum's dispersion.", "check_against_measurements": {"summary": "Against measurements on dense films and bulk glasses of oxides and oxynitrides, this method's mean error, and its root-mean-square error in a change, were: density 1% low and 5% (45 cases); Young's modulus 18% low and 21% (29 cases); index 1% high and 3% (34 cases); dielectric constant κ 3% low and 37% (76 cases); Tauc gap 13% low and 23% (31 cases, and 1 with no value). Over amorphous materials of all sorts, they were 1% high and 2% for 50 bond lengths, and 1% high and 13% for 53 coordination numbers. No formation energy or thermal conductivity was compared.", "properties": {"density": {"bar": "met", "least_change_taken_as_resolved": "12%"}, "Young's modulus": {"bar": "missed, with an error in a change of 21% (23% among films), against a bar of 11% and 64% for predicting no change", "least_change_taken_as_resolved": "26%"}, "refractive index": {"bar": "missed, with an error in a change of 4.1% among films, against a bar of 3.5% and 19% for predicting no change", "least_change_taken_as_resolved": "7%"}, "dielectric constant κ": {"bar": "missed, with an error in a change of 37% (45% among films), against a bar of 15% and 90% for predicting no change", "least_change_taken_as_resolved": "57%"}, "Tauc gap": {"bar": "missed, with an error in a change of 23%, against a bar of 9% and 39% for predicting no change", "least_change_taken_as_resolved": "26%"}, "mean bond length": {"bar": "missed, with an error in a change of 2.7% among films, against a bar of 2% and 22% for predicting no change", "least_change_taken_as_resolved": "4%"}, "mean coordination number": {"bar": "missed, with an error in a change of 13% (15% among films), against a bar of 10% and 69% for predicting no change", "least_change_taken_as_resolved": "17%"}}}, "atoms_in_the_cell": {"Hf": 22, "N": 8, "O": 58, "Si": 7, "Zr": 6}, "density_g_per_cm3": 7.6, "youngs_modulus_gpa": 129.463, "mean_coordination": 5.886, "mean_bond_length_angstrom": 2.058, "formation_energy_ev_per_atom": -3.288, "bulk_modulus_gpa": 101.231, "shear_modulus_gpa": 50.302, "failures": [], "structure_from_the_learned_potential": {"cubic_cell_side_angstrom": 10.81, "positions_angstrom": {"Hf": [[10.689, 3.852, 9.6], [8.726, 8.743, 5.556], [4.907, 2.936, 2.269], [4.633, 5.878, 6.844], [4.924, 8.926, 5.827], [1.513, 2.399, 1.709], [4.681, 8.803, 9.235], [2.832, 3.577, 4.973], [3.695, 6.683, 3.747], [8.962, 8.27, 1.962], [10.003, 0.528, 0.09], [6.462, 3.478, 5.307], [6.854, 3.11, 10.507], [10.089, 3.406, 5.056], [10.175, 7.398, 7.867], [3.912, 5.854, 0.244], [6.635, 5.69, 2.634], [7.89, 9.482, 9.251], [9.06, 3.105, 1.998], [4.543, 1.493, 7.335], [8.115, 5.036, 7.761], [0.981, 6.249, 5.295]], "N": [[7.232, 4.017, 1.701], [8.455, 6.621, 6.32], [5.369, 7.057, 10.187], [3.316, 9.585, 10.593], [10.799, 1.592, 5.669], [3.601, 8.718, 4.338], [8.515, 3.533, 6.426], [10.17, 5.525, 4.213]], "O": [[4.947, 0.12, 5.609], [8.838, 2.219, 3.834], [6.357, 2.061, 8.73], [1.528, 7.542, 3.769], [4.823, 6.487, 2.039], [5.272, 6.853, 5.059], [1.31, 6.527, 7.408], [1.385, 5.134, 9.74], [2.143, 4.147, 1.178], [10.679, 7.905, 5.907], [10.634, 7.392, 1.475], [6.3, 9.447, 8.122], [6.761, 9.102, 5.048], [0.834, 10.29, 10.639], [7.572, 4.874, 4.313], [10.534, 1.018, 2.064], [2.562, 1.967, 6.342], [6.66, 1.687, 6.276], [7.108, 5.08, 9.749], [2.344, 6.724, 1.281], [0.442, 2.847, 7.989], [6.274, 4.843, 6.954], [8.92, 0.454, 9.076], [4.36, 7.772, 7.433], [6.327, 9.953, 10.704], [5.873, 1.586, 0.933], [2.897, 1.064, 0.968], [9.004, 9.075, 7.542], [5.071, 4.496, 3.619], [8.478, 1.966, 0.493], [3.101, 2.521, 3.214], [8.583, 0.028, 5.45], [2.209, 9.488, 2.129], [8.039, 7.431, 9.367], [0.191, 8.027, 9.49], [1.057, 4.173, 5.742], [4.551, 3.351, 6.058], [8.962, 9.574, 0.422], [2.153, 5.182, 3.581], [3.872, 10.482, 8.088], [8.624, 3.269, 9.098], [1.175, 10.281, 4.34], [0.245, 3.371, 3.015], [4.758, 10.348, 2.046], [2.771, 7.265, 9.604], [4.881, 4.045, 0.473], [9.894, 5.504, 8.549], [9.519, 9.26, 3.633], [3.547, 5.213, 8.394], [0.572, 2.132, 10.622], [7.526, 6.886, 1.072], [10.148, 4.438, 0.835], [1.158, 0.387, 7.959], [3.509, 2.056, 8.923], [7.223, 10.572, 2.501], [3.108, 5.673, 5.59], [8.063, 7.112, 3.568], [6.016, 2.106, 3.755]], "Si": [[6.16, 10.792, 1.292], [1.049, 1.68, 6.989], [6.979, 6.62, 10.323], [8.661, 6.044, 4.732], [2.08, 9.109, 3.762], [3.34, 10.329, 1.283], [2.177, 6.028, 8.68]], "Zr": [[6.74, 0.33, 4.54], [2.445, 0.493, 9.478], [1.431, 8.316, 0.145], [8.174, 1.831, 7.684], [10.217, 0.422, 4.089], [0.785, 5.48, 2.073]]}}, "structure_relaxed_by_dft": {"cubic_cell_side_angstrom": 10.766, "positions_angstrom": {"Hf": [[10.633, 3.842, 9.558], [8.699, 8.711, 5.527], [4.868, 2.915, 2.232], [4.602, 5.825, 6.838], [4.935, 8.873, 5.862], [1.511, 2.413, 1.694], [4.637, 8.733, 9.216], [2.818, 3.554, 4.954], [3.685, 6.651, 3.749], [8.875, 8.29, 1.953], [9.957, 0.534, 0.048], [6.43, 3.472, 5.258], [6.808, 3.068, 10.416], [10.055, 3.417, 5.019], [10.14, 7.381, 7.834], [3.835, 5.767, 0.241], [6.604, 5.672, 2.605], [7.847, 9.442, 9.18], [9.005, 3.071, 1.982], [4.548, 1.499, 7.329], [8.08, 5.016, 7.741], [0.995, 6.236, 5.286]], "N": [[7.182, 3.981, 1.696], [8.428, 6.605, 6.295], [5.33, 6.976, 10.131], [3.305, 9.546, 10.582], [10.718, 1.598, 5.679], [3.595, 8.671, 4.373], [8.473, 3.533, 6.373], [10.134, 5.531, 4.166]], "O": [[4.928, 0.11, 5.6], [8.789, 2.21, 3.826], [6.336, 2.029, 8.648], [1.533, 7.519, 3.762], [4.777, 6.414, 2.02], [5.262, 6.815, 5.072], [1.313, 6.511, 7.387], [1.363, 5.154, 9.752], [2.219, 4.143, 1.178], [10.648, 7.889, 5.879], [10.551, 7.397, 1.5], [6.248, 9.357, 8.033], [6.739, 9.058, 5.004], [0.848, 10.268, 10.642], [7.544, 4.863, 4.277], [10.461, 1.041, 2.035], [2.551, 1.947, 6.313], [6.635, 1.682, 6.217], [7.114, 5.039, 9.71], [2.31, 6.707, 1.295], [0.462, 2.854, 7.961], [6.265, 4.824, 6.916], [8.89, 0.451, 9.009], [4.285, 7.712, 7.419], [6.279, 9.879, 10.625], [5.86, 1.549, 0.912], [2.923, 1.084, 0.994], [8.972, 9.054, 7.499], [5.036, 4.46, 3.617], [8.432, 1.956, 0.462], [3.073, 2.495, 3.214], [8.54, 0.044, 5.449], [2.204, 9.472, 2.158], [8.002, 7.386, 9.29], [0.186, 8.017, 9.462], [1.047, 4.166, 5.73], [4.529, 3.356, 6.055], [8.915, 9.542, 0.368], [2.139, 5.165, 3.575], [3.862, 10.455, 8.092], [8.607, 3.235, 9.023], [1.179, 10.271, 4.356], [0.255, 3.355, 3.015], [4.764, 10.291, 2.065], [2.762, 7.26, 9.58], [4.884, 3.998, 0.431], [9.876, 5.482, 8.5], [9.496, 9.246, 3.62], [3.525, 5.179, 8.413], [0.603, 2.127, 10.558], [7.497, 6.862, 1.057], [10.135, 4.398, 0.849], [1.146, 0.381, 7.952], [3.499, 2.088, 8.897], [7.243, 10.462, 2.451], [3.085, 5.642, 5.58], [8.018, 7.11, 3.546], [5.975, 2.076, 3.708]], "Si": [[6.151, 10.717, 1.265], [1.044, 1.666, 6.967], [6.947, 6.583, 10.265], [8.622, 6.037, 4.703], [2.086, 9.091, 3.789], [3.341, 10.292, 1.305], [2.161, 6.02, 8.668]], "Zr": [[6.693, 0.322, 4.518], [2.446, 0.517, 9.464], [1.421, 8.297, 0.171], [8.211, 1.802, 7.548], [10.171, 0.427, 4.057], [0.759, 5.496, 2.091]]}}, "run_times": ["melt and quench on the learned potential PET-MAD-S 1.6 (with VASP's single points, to correct its pressure), 6 runs (101 to 104 atoms): 4,909 to 7,482 s each on 4 vCPUs (AMD EPYC).", "r²SCAN+rVV10 relaxation in VASP, 6 runs (101 to 104 atoms): 464 to 1,218 s each on 16 vCPUs (AMD EPYC, Intel Xeon).", "r²SCAN response to a field in VASP, 4 runs (101 atoms): 1,253 to 2,222 s each on 16 vCPUs (AMD EPYC).", "r²SCAN+rVV10 force constants in VASP, 4 runs (101 atoms): 507 to 904 s each on 16 vCPUs (AMD EPYC, Intel Xeon).", "r²SCAN+rVV10 elastic constants in VASP, 6 runs (101 to 104 atoms): 800 to 1,381 s each on 16 vCPUs (AMD EPYC, Intel Xeon).", "HSE06 levels in VASP, 4 runs (101 atoms): 182 to 347 s each on 16 vCPUs (AMD EPYC).", "r²SCAN optical spectrum in VASP, 4 runs (101 atoms): 471 to 1,049 s each on 16 vCPUs (AMD EPYC, Intel Xeon)."]}